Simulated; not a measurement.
{"material": "amorphous SiO₂/largely crystalline HfO₂ with an oxide layer of 75% Ga and 25% Pr", "family": "dipole layers between amorphous silica and largely crystalline hafnia", "design": {"dopant": "Ga", "codopant": "Pr", "share": 25}, "added_cations_1e14_per_cm2": {"Ga": 5.44, "Pr": 1.81}, "method": "Learned potentials made this structure. NEP89 quenched the two films, and PET-MAD relaxed them, and then, with every mass set to 25 u, melted the middle of the stack at 5000 K, held it at 3200 K for 4.5 ps, cooled it to 1400 K in 9 ps and then to 100 K, and relaxed it. r²SCAN in our DFT code at 500 eV (PAW, Γ point, dipole correction) then relaxed it for up to 12 steps, towards 0.12 eV/Å. Atoms tagged 0 stayed where the potentials put them, and those tagged 2 moved as one body. The undoped stacks' and crystalline oxides' values were calculated beforehand in our DFT code, with the same PAW files. A threshold shift is the vacuum step of a blank, which is the same stack with a layer of HfO₂, less this stack's. The learned potential is poor for open 4f shells, so it melted La in place of Pr, and only the DFT relaxation tells the two apart. There Pr is trivalent, with its 4f electrons held in the core, so their levels are left out of the gap.", "check_against_measurements": "This method missed its check: for six elements, differences between mean shifts were 0.32 V off, where 0.25 was allowed and predicting no change gives 0.44. That supports a large change's direction, and not its size. The other quantities are unchecked. No measured shift was compared for Ga. No measured shift was compared for Pr.", "limits": "There is no silicon channel, gate metal or fixed charge, and the layer was put at the interface by hand. The potentials have no explicit long-range electrostatics. PET-MAD's energies favour large dipoles more than r²SCAN's do, so it probably exaggerates differences between layers. The slab's free faces can set its gap. The melt's height is fixed by an assumed volume for each oxide, which the added thickness mostly repeats.", "note": "This is one small glass. Its step scatters from glass to glass by 0.6 to 1.2 V, depending on the layer, so only the mean of many is a prediction. A state's shares are as our DFT code divides it among the atoms, and another division would give other shares.", "caution": "Some of these results are doubtful; see the notes after them.", "zero_of_the_shifts": "The blank only adds HfO₂ to HfO₂, which should shift nothing, yet its vacuum step lies 0.26 ± 0.05 V from that of the stack with no layer, for an unknown cause. So the zero of these shifts is unsure by about that much, and those from the blank were mostly more negative than the measured ones. This layer's mean shift is negative from the blank and positive from the stack with no layer, so the calculation doesn't show which way it moves a threshold.", "threshold_shift_of_all_cells_V": {"mean": -0.034, "standard_error": 0.068, "cells": 127, "mean_from_the_stack_with_no_layer": 0.227}, "r2SCAN": {"vacuum_step_hafnia_less_silica_eV": -0.997, "slab_gap_eV": 3.656, "highest_filled_state_shares": {"Si": 0.0, "O": 0.94, "Hf": 0.01, "Ga": 0.05, "Pr": 0.0}, "lowest_empty_state_shares": {"Si": 0.0, "O": 0.4, "Hf": 0.6, "Ga": 0.0, "Pr": 0.0}, "threshold_shift_V": -0.855, "largest_force_left_eV_per_angstrom": 0.083, "dopants": {"Ga": {"effective_coordination_number": 4.17, "oxygen_bond_angstrom": 1.869, "share_of_its_oxygens_on_Si": 0.45, "share_of_its_oxygens_on_Hf": 0.59}, "Pr": {"effective_coordination_number": 5.18, "oxygen_bond_angstrom": 2.36, "share_of_its_oxygens_on_Si": 0.42, "share_of_its_oxygens_on_Hf": 0.67}}, "Si_O_Si_bridges": 41, "oxygens_on_one_Si": 14, "O_O_bonds": 0}, "structure_from_the_learned_potentials": {"cell_angstrom": [10.5, 10.5, 29.0], "elements": "Si Si Si O O O O O Si O O O O O O O O O Si O Si O O O Si O O O O O Si O Si O O Si Si O Si Si Si O O O Si O O O Si O O Si O Si Si O O O O O O O O Si O O O Si Si O Si Si Hf O O Hf Hf O Hf O O O O O O Hf O Hf O Hf Hf O O Hf Hf O O O O Hf O O Hf O O O O Hf Hf Hf O Hf O O O O O Hf O O O O O Hf O Hf Hf O Hf O O O Hf O Hf O O O O O Hf O O O O O O Ga Pr Ga O Ga O O O Ga Ga O O Ga Pr O O O", "tags": "10100011001001011011010010101011010110001111011001101101000110010101100012212221222112122222121212221112112111221111212111212122111122222121112111111111111111111111", "positions_angstrom": [[6.385, 7.521, 11.204], [5.356, 6.507, 5.967], [5.534, 1.599, 9.274], [4.18, 5.397, 5.806], [1.628, 4.806, 5.735], [1.114, 8.47, 7.901], [4.483, 2.059, 10.471], [5.291, 0.321, 12.319], [8.049, 5.33, 6.179], [6.78, 2.412, 8.632], [10.075, 4.994, 17.576], [6.089, 2.103, 6.115], [2.906, 4.525, 8.03], [2.883, 1.707, 12.41], [0.042, 10.028, 6.103], [6.812, 3.312, 10.965], [7.383, 6.307, 10.898], [6.75, 5.894, 5.374], [3.036, 5.569, 9.265], [7.082, 8.933, 11.656], [1.043, 8.726, 6.309], [5.439, 7.931, 9.942], [2.514, 9.02, 5.75], [9.442, 9.755, 8.435], [0.193, 1.994, 9.533], [4.476, 9.098, 7.653], [2.657, 7.841, 11.919], [7.927, 3.803, 6.688], [3.217, 10.174, 10.814], [8.487, 1.21, 6.884], [0.491, 4.603, 10.446], [0.824, 1.176, 10.806], [0.017, 8.71, 9.059], [4.15, 5.103, 10.312], [3.513, 2.834, 6.094], [1.304, 1.207, 12.339], [8.133, 2.453, 11.235], [0.571, 7.324, 5.649], [4.574, 1.642, 6.467], [4.758, 7.742, 8.487], [4.023, 0.906, 11.516], [9.151, 2.213, 9.982], [6.215, 0.259, 9.908], [9.615, 10.008, 14.977], [0.358, 5.767, 6.088], [1.004, 3.362, 9.525], [0.813, 9.047, 10.399], [5.62, 6.753, 7.55], [9.351, 6.058, 8.614], [1.645, 5.713, 10.151], [9.51, 5.01, 9.879], [4.083, 9.208, 6.073], [5.685, 6.854, 12.554], [2.756, 7.464, 13.504], [9.804, 0.37, 7.307], [9.593, 7.452, 9.371], [4.896, 7.964, 5.348], [0.142, 5.61, 7.708], [4.504, 1.344, 8.071], [7.854, 0.964, 11.856], [3.931, 8.231, 14.248], [0.369, 1.413, 8.011], [4.37, 0.25, 5.649], [3.896, 6.194, 16.7], [9.456, 5.36, 5.352], [1.416, 10.069, 12.691], [3.315, 7.041, 8.654], [2.052, 9.207, 11.366], [6.652, 10.465, 11.456], [8.207, 6.273, 7.5], [3.06, 4.377, 6.407], [7.349, 2.369, 7.096], [4.547, 7.361, 19.284], [9.894, 5.167, 23.596], [6.397, 7.974, 23.651], [8.561, 8.388, 16.037], [1.147, 9.125, 23.22], [9.896, 10.417, 23.597], [8.145, 3.875, 23.225], [1.303, 7.867, 14.184], [1.146, 7.655, 21.83], [1.144, 5.131, 21.638], [2.894, 5.168, 23.591], [9.423, 9.128, 19.732], [8.717, 9.945, 17.348], [2.896, 1.292, 22.121], [9.818, 6.893, 15.57], [8.148, 9.124, 23.224], [6.392, 2.725, 23.652], [6.395, 1.288, 22.127], [1.145, 3.875, 23.219], [8.143, 2.404, 21.838], [0.316, 1.833, 17.234], [2.896, 6.541, 22.121], [8.038, 7.551, 19.39], [4.654, 10.381, 21.639], [6.322, 6.614, 19.995], [2.896, 7.978, 23.647], [4.651, 5.132, 21.64], [4.646, 3.875, 23.222], [4.474, 5.512, 18.047], [5.525, 2.666, 15.565], [0.828, 8.792, 19.849], [8.146, 7.654, 21.835], [5.041, 2.437, 18.497], [7.538, 5.234, 14.261], [8.145, 5.128, 21.641], [2.743, 9.4, 17.385], [7.002, 4.873, 12.288], [1.01, 1.851, 19.053], [4.648, 7.656, 21.833], [9.893, 1.289, 22.124], [1.978, 10.097, 15.763], [2.966, 1.523, 19.98], [0.137, 4.654, 14.76], [2.946, 6.394, 19.999], [8.145, 10.379, 21.642], [8.106, 0.232, 19.235], [6.395, 5.165, 23.598], [8.08, 7.105, 17.522], [7.818, 1.688, 17.664], [6.943, 8.299, 15.014], [1.144, 10.38, 21.637], [8.855, 4.922, 15.999], [9.899, 7.977, 23.648], [4.65, 0.484, 19.37], [4.649, 9.125, 23.222], [1.143, 2.404, 21.83], [0.93, 5.728, 18.679], [6.77, 9.116, 19.21], [6.463, 1.092, 20.054], [10.088, 6.701, 19.94], [6.397, 6.539, 22.125], [4.646, 2.406, 21.832], [9.895, 6.54, 22.123], [6.396, 10.415, 23.6], [2.897, 10.418, 23.59], [1.64, 3.833, 19.039], [2.894, 2.727, 23.645], [4.273, 0.082, 17.508], [9.272, 1.226, 16.274], [3.584, 9.089, 19.519], [9.896, 2.727, 23.649], [1.353, 7.773, 18.229], [0.441, 1.777, 13.52], [9.818, 1.352, 19.956], [0.679, 4.146, 11.989], [6.305, 2.696, 17.197], [3.912, 3.907, 19.685], [1.046, 6.17, 15.103], [5.348, 4.219, 13.198], [10.114, 3.416, 13.572], [2.283, 5.874, 16.538], [1.384, 10.332, 18.686], [4.065, 7.755, 17.228], [5.565, 7.422, 14.342], [0.815, 9.625, 14.536], [8.677, 3.462, 12.421], [8.962, 2.901, 15.218], [5.993, 4.318, 15.047], [3.337, 4.273, 12.191], [2.602, 5.878, 13.737], [7.1, 4.381, 16.799], [4.917, 5.934, 15.438]]}, "structure_after_r2SCAN": {"cell_angstrom": [10.5, 10.5, 29.0], "elements": "Si Si Si O O O O O Si O O O O O O O O O Si O Si O O O Si O O O O O Si O Si O O Si Si O Si Si Si O O O Si O O O Si O O Si O Si Si O O O O O O O O Si O O O Si Si O Si Si Hf O O Hf Hf O Hf O O O O O O Hf O Hf O Hf Hf O O Hf Hf O O O O Hf O O Hf O O O O Hf Hf Hf O Hf O O O O O Hf O O O O O Hf O Hf Hf O Hf O O O Hf O Hf O O O O O Hf O O O O O O Ga Pr Ga O Ga O O O Ga Ga O O Ga Pr O O O", "tags": "10100011001001011011010010101011010110001111011001101101000110010101100012212221222112122222121212221112112111221111212111212122111122222121112111111111111111111111", "positions_angstrom": [[6.367, 7.554, 11.205], [5.356, 6.507, 5.967], [5.528, 1.619, 9.278], [4.18, 5.397, 5.806], [1.628, 4.806, 5.735], [1.114, 8.47, 7.901], [4.479, 2.104, 10.463], [5.283, 0.384, 12.334], [8.049, 5.33, 6.179], [6.78, 2.412, 8.632], [10.065, 5.088, 17.517], [6.089, 2.103, 6.115], [2.906, 4.525, 8.03], [2.886, 1.776, 12.407], [0.042, 10.028, 6.103], [6.804, 3.32, 10.951], [7.38, 6.35, 10.907], [6.75, 5.894, 5.374], [3.048, 5.568, 9.266], [7.053, 8.967, 11.669], [1.043, 8.726, 6.309], [5.44, 7.957, 9.929], [2.514, 9.02, 5.75], [9.442, 9.755, 8.435], [0.189, 2.016, 9.521], [4.476, 9.098, 7.653], [2.663, 7.895, 11.853], [7.927, 3.803, 6.688], [3.221, 10.24, 10.794], [8.487, 1.21, 6.884], [0.492, 4.61, 10.434], [0.849, 1.227, 10.791], [0.017, 8.71, 9.059], [4.164, 5.104, 10.308], [3.513, 2.834, 6.094], [1.308, 1.263, 12.329], [8.131, 2.477, 11.234], [0.571, 7.324, 5.649], [4.574, 1.642, 6.467], [4.758, 7.742, 8.487], [4.022, 0.96, 11.516], [9.151, 2.22, 9.984], [6.201, 0.284, 9.925], [9.565, 10.076, 14.925], [0.358, 5.767, 6.088], [0.98, 3.392, 9.474], [0.801, 9.101, 10.388], [5.62, 6.753, 7.55], [9.351, 6.058, 8.614], [1.657, 5.709, 10.153], [9.503, 5.018, 9.883], [4.083, 9.208, 6.073], [5.63, 6.9, 12.531], [2.726, 7.514, 13.437], [9.804, 0.37, 7.307], [9.604, 7.449, 9.372], [4.896, 7.964, 5.348], [0.142, 5.61, 7.708], [4.504, 1.344, 8.071], [7.854, 0.991, 11.865], [3.873, 8.3, 14.207], [0.369, 1.413, 8.011], [4.37, 0.25, 5.649], [3.862, 6.264, 16.664], [9.456, 5.36, 5.352], [1.431, 10.127, 12.663], [3.315, 7.041, 8.654], [2.054, 9.269, 11.336], [6.64, 10.502, 11.474], [8.207, 6.273, 7.5], [3.06, 4.377, 6.407], [7.349, 2.369, 7.096], [4.527, 7.42, 19.25], [9.867, 5.217, 23.558], [6.37, 8.024, 23.613], [8.508, 8.468, 16.003], [1.12, 9.175, 23.182], [9.869, 10.467, 23.559], [8.118, 3.925, 23.186], [1.253, 7.914, 14.081], [1.119, 7.706, 21.791], [1.117, 5.181, 21.6], [2.868, 5.218, 23.553], [9.404, 9.188, 19.695], [8.709, 10.008, 17.311], [2.869, 1.342, 22.083], [9.774, 6.994, 15.51], [8.121, 9.174, 23.186], [6.366, 2.775, 23.614], [6.368, 1.338, 22.088], [1.118, 3.926, 23.181], [8.116, 2.454, 21.8], [0.277, 1.886, 17.197], [2.87, 6.592, 22.083], [8.019, 7.601, 19.355], [4.627, 10.431, 21.601], [6.297, 6.675, 19.958], [2.87, 8.028, 23.609], [4.624, 5.182, 21.602], [4.619, 3.925, 23.184], [4.406, 5.561, 18.015], [5.457, 2.766, 15.584], [0.803, 8.859, 19.82], [8.119, 7.704, 21.797], [5.044, 2.53, 18.502], [7.51, 5.294, 14.216], [8.118, 5.178, 21.603], [2.718, 9.473, 17.348], [6.962, 4.895, 12.264], [0.976, 1.913, 19.006], [4.621, 7.706, 21.795], [9.866, 1.339, 22.086], [1.899, 10.108, 15.732], [2.94, 1.61, 19.942], [0.097, 4.758, 14.687], [2.914, 6.456, 19.962], [8.118, 10.429, 21.604], [8.09, 0.292, 19.193], [6.368, 5.216, 23.56], [8.062, 7.173, 17.484], [7.786, 1.741, 17.616], [6.882, 8.375, 14.991], [1.117, 10.431, 21.599], [8.832, 5.01, 15.953], [9.872, 8.027, 23.609], [4.63, 0.577, 19.32], [4.622, 9.175, 23.184], [1.116, 2.454, 21.792], [0.91, 5.796, 18.64], [6.768, 9.167, 19.154], [6.452, 1.134, 20.021], [10.061, 6.746, 19.901], [6.37, 6.589, 22.087], [4.619, 2.456, 21.794], [9.868, 6.59, 22.085], [6.369, 10.465, 23.562], [2.87, 10.468, 23.552], [1.613, 3.898, 18.983], [2.867, 2.778, 23.607], [4.217, 0.188, 17.463], [9.238, 1.282, 16.232], [3.596, 9.159, 19.46], [9.869, 2.777, 23.611], [1.343, 7.845, 18.208], [0.438, 1.817, 13.51], [9.794, 1.425, 19.916], [0.7, 4.115, 11.963], [6.292, 2.794, 17.194], [3.841, 3.97, 19.674], [1.003, 6.263, 15.054], [5.312, 4.242, 13.173], [10.088, 3.448, 13.576], [2.251, 5.967, 16.474], [1.373, 10.398, 18.668], [4.039, 7.823, 17.186], [5.51, 7.501, 14.307], [0.756, 9.655, 14.482], [8.668, 3.5, 12.405], [8.955, 2.976, 15.191], [5.959, 4.388, 15.018], [3.283, 4.301, 12.183], [2.591, 5.93, 13.67], [7.096, 4.46, 16.769], [4.896, 6.009, 15.411]]}, "notes_on_the_results": {"known_limit": "Where our DFT code holds a lanthanide's 4f shell in the core, it uses pslibrary's PAW files with an added f projector. That projector was set by agreement with VASP, so a repeat in VASP isn't wholly independent. "}, "run_times": ["melt and quench of 2 cells with the learned potential PET-MAD, 64 runs (164 atoms): 2,189 to 5,315 s each on 4 vCPUs (AMD EPYC, Intel Xeon).", "r²SCAN relaxation in our DFT code, 127 runs (164 atoms): 112 to 1,288 s each on 16 vCPUs (AMD EPYC, Intel Xeon).", "HSE06 single point in our DFT code, 4 runs (164 atoms): 423 to 804 s each on 16 vCPUs (AMD EPYC, Intel Xeon).", "r²SCAN relaxation in our DFT code (164 atoms): 599 s on 16 vCPUs (AMD EPYC)."]}